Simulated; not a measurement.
{"formula": "Ca13Y6F43", "space_group": "R3", "property": "effective masses", "method": {"name": "r²SCAN without spin–orbit coupling or phonons, as the bare bands' conductivity masses, averaged over each edge's carriers at 300 K", "program": "The DFT code and BoltzTraP2 26.3.1", "known_error": "We have no test on magnets or on bands as narrow as its holes', whose masses depend strongly on the functional, and whose real carriers often hop as small polarons."}, "notes": ["A carrier's mass is the harmonic mean over directions.", "The distance to the next band is the least at one k-point, among the states within 0.1 eV of the edge.", "A density-of-states mass is that of one band with both spins which would hold as many carriers.", "The moments are held in their order, which a real crystal may have lost at 300 K. Another order, even of nearly the same energy, can halve or double a heavy mass.", "Values are capped at 50 mₑ. A heavier mass is only rough, and the interpolation's noise can make it far too light.", "Coordinates of k are in the reciprocal axes of the conventional cell.", "The remaining notes are on the crystal's structure and ground state.", "r²SCAN can choose the wrong magnetic order, or give one to a crystal that really has none."], "caution": "The crystal's structure or ground state is in some doubt; see the notes after the results.", "values": {"electron_mass_mₑ": 2.0, "electron_masses_by_direction_mₑ": {"in the ab plane": 1.9, "along c": 2.2}, "electron_density_of_states_mass_mₑ": 1.0, "effective_density_of_conduction_states_at_300_K_per_cm3": 2.6e+19, "conduction_bottom_at": "Γ", "distance_to_the_next_conduction_band_of_its_spin_eV": 0.85, "distance_to_the_conduction_bottom_of_the_other_spin_eV": 0.78, "hole_mass_mₑ": 29, "hole_masses_by_direction_mₑ": {"in the ab plane": 24, "along c": "over 50"}, "hole_density_of_states_mass_mₑ": 6.9, "effective_density_of_valence_states_at_300_K_per_cm3": 4.6e+20, "valence_top_at": "zone-boundary point k = (0, 1, 0.5)", "distance_to_the_next_valence_band_of_its_spin_eV": "over 3", "distance_to_the_valence_top_of_the_other_spin_eV": "over 3"}, "structure": {"cell": {"a": 16.846, "c": 9.632}, "sites": [["Ca", "3a", 0, 0, 0], ["Ca", "9b", 0.0316, 0.7593, 0.3083], ["Ca", "9b", 0.0685, 0.5063, 0.6332], ["Ca", "9b", 0.093, 0.3931, 0.2991], ["Ca", "9b", 0.1728, 0.7688, 0.6323], ["Y", "9b", 0.0163, 0.8725, 0.6458], ["Y", "9b", 0.1431, 0.0161, 0.2882], ["F", "3a", 0, 0, 0.3826], ["F", "9b", 0.013, 0.9067, 0.1893], ["F", "9b", 0.0173, 0.8825, 0.8842], ["F", "9b", 0.0293, 0.7466, 0.5611], ["F", "9b", 0.0377, 0.7573, 0.0515], ["F", "9b", 0.0633, 0.5137, 0.3888], ["F", "9b", 0.0648, 0.5012, 0.8776], ["F", "9b", 0.085, 0.3814, 0.5439], ["F", "9b", 0.0853, 0.3869, 0.0384], ["F", "9b", 0.0869, 0.1921, 0.4554], ["F", "9b", 0.1299, 0.0153, 0.6994], ["F", "9b", 0.1518, 0.019, 0.0465], ["F", "9b", 0.1633, 0.7665, 0.3927], ["F", "9b", 0.1779, 0.7752, 0.8817], ["F", "9b", 0.1909, 0.1138, 0.4637]], "relaxed_in": "r²SCAN", "starting_structure": "a calculated one from the Materials Project"}, "ground_state": {"method": "r²SCAN", "program": "dft", "energy_above_hull_meV_per_atom": 20, "magnetic_order": "ferromagnetic", "kind_of_order_is_decided_in_this_method": false}, "notes_on_the_results": {"notes": ["Holes, whose edge lies at the zone-boundary point k = (0, 1, 0.5): 24.5 mₑ in the ab plane and 50 along c, with a harmonic mean of 29.5. Their density-of-states mass, that of one band with both spins which would hold as many carriers as all their valleys do, is 6.91 mₑ. At the edge's own wavevector, the next band of its spin lies 6.37 eV lower. Among the states within 0.1 eV of the edge, that vertical distance falls to about 6.29 eV. The other spin's edge lies about 6.31 eV lower.", "The remaining notes are on the crystal's structure and ground state.", "The magnetic order is undecided, since no order with opposed spins was tried.", "Where a spin is spread over several atoms, as here, the gap in r²SCAN was typically about half of HSE06's in our tests."]}, "run_times": {"this_property": ["r²SCAN single point with band energies, 5 runs (62 atoms, 4×4×4 k-mesh, spin-polarised): from 2.5 min (bands at 17 k-points) to 25 min (bands at 320 k-points) on 16 vCPUs (Intel Xeon), summing to 53 min.", "BoltzTraP2, band interpolation and Boltzmann transport (62 atoms, 2 bands, 111 irreducible k-points): 2 s on 4 vCPUs (AMD EPYC).", "Together these used 14 vCPU-hours."]}}